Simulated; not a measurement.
{"formula": "Ca3(PO4)2", "space_group": "R-3m", "property": "point defect", "of": {"defect": "interstitial Li"}, "method": {"name": "HSE06 supercell at one k-point, with the atoms held where r²SCAN left them after a search in PBEsol, and corrected for its size", "program": "VASP 6.6.1, with our DFT code for the band gap and the permittivities, and pydefect 0.10.1 for the correction"}, "notes": ["Charges from +1 to −3 were calculated, in a supercell of 78 atoms whose images lie 10.1 Å apart. There, at one mean-value k-point, away from Γ, VASP relaxed twelve defect structures with PBEsol, and then, with r²SCAN, the best at each charge that the defect held. A relaxation stops, often at its first step in the second functional, once it is predicted to gain under 4 meV more in the first or 8 meV in the second, and that gain is counted. One that runs out of steps may have up to 50 meV left. The size correction (after Kumagai and Oba) uses a static permittivity of 9 to 35 by axis.", "Each charge's spin was chosen at a k-point that splits degenerate levels, and in PBEsol unless another came close there, so a higher one may be the true one. Only its likeliest places were calculated, so a lower one may have been missed. Only the nearest neighbours are listed, so longer bonds may be left out.", "The remaining notes are on the crystal's structure and ground state.", "The measured crystal that matches it was made under high pressure, and may be only metastable at normal pressure.", "A real form can lie above another if it is made at high pressure or temperature. DFT can also misrank two forms, as r²SCAN puts rutile above anatase, and hcp Co above bcc.", "The gap in r²SCAN is typically 20 to 30% too narrow, by our tests."], "caution": "Some of these results are doubtful; see the notes after them.", "structure": {"cell": {"a": 5.245, "c": 18.638}, "sites": [["Ca", "3a", 0, 0, 0], ["Ca", "6c", 0, 0, 0.2032], ["P", "6c", 0, 0, 0.4051], ["O", "6c", 0, 0, 0.3233], ["O", "18h", 0.1602, 0.8398, 0.567]], "relaxed_in": "r²SCAN", "starting_structure": "a measured one from the Crystallography Open Database"}, "values": {"host_band_gap_eV": 7.48, "stable_charges": [1], "further_charges_may_be_stable": true, "transition_levels": []}, "ground_state": {"method": "r²SCAN", "program": "our DFT code", "energy_above_hull_meV_per_atom": 15, "magnetic_order": "none"}, "notes_on_the_results": {"notes": ["VASP then ran HSE06 on five of the defect's structures and on the perfect cell, with the atoms held. Those are the states that were stable in r²SCAN or might become so, and the hybrid hasn't tested any other charge. The valence-band top is the perfect cell's highest level, moved by r²SCAN's step from its k-point to the true top, and the gap of 7.5 eV is HSE06's by our DFT code.", "The study in r²SCAN has these doubts. A charge more negative than 0 would be unusual for this defect, and isn't counted. Whether a charge more negative than +1 is stable isn't known, since that turns on an energy that this method can't give. The hybrid ran only on its structures, so a level beside a charge of −1 isn't settled here either.", "As the Fermi level rises through the gap, the defect's charge seems to go from +1 to −1, then −2, then −3. (+1/−1) isn't settled, and came out 5.48 eV above the valence-band top and 2.00 eV below the conduction-band bottom. It takes more than one electron at once (negative U), and there the charge 0 lies 1.04 eV higher. (−1/−2) isn't settled, and came out 6.47 eV above the valence-band top and 1.01 eV below the conduction-band bottom. (−2/−3) isn't settled, and came out 6.87 eV above the valence-band top and 0.61 eV below the conduction-band bottom.", "Counting from the valence-band top, the study from r²SCAN's energies, in the same gap, has (+1/−1) at 5.43 eV; (−1/−2) at 6.27 eV; (−2/−3) at 6.74 eV. Not all of that study's levels are settled.", "At a charge of +1, it has 6 O at 1.90 to 2.05 Å and 2 P at 2.02 Å. At a charge of −1, it has 5 O at 1.80 to 2.05 Å and 1 P at 2.16 Å, and one O atom has moved 1.0 Å off its site. At a charge of −2, with one unpaired electron and 47% of the atoms' spin on one P, it has 3 O at 1.76 to 1.83 Å, and one P atom has moved 1.3 Å away from it. At a charge of −3, with two unpaired electrons and 51% of the atoms' spin on one P, it has 4 O at 1.81 to 2.21 Å, and one P atom has moved 1.1 Å away from it.", "At a charge of −1 or −2 or −3 the defect has more electrons than its kind usually holds. The extra electrons may be trapped on the host's atoms beside it, and no run shows whether they would be lower if trapped far away.", "HSE06 often makes so wide a gap too narrow, by a few tenths of an eV or, in the widest, by over 2 eV, so levels may lie further from one edge or both than is given, and one just inside the true gap may be missed.", "The remaining notes are on the crystal's structure and ground state.", "The crystal lies 15 meV per atom above another structure of this formula, one from the Materials Project in space group R3."], "on_the_method": {"known_error": "This sort of defect wasn't checked systematically, but donors' levels deeper than 0.1 eV were 0.3 eV from measured ones on average, and anion vacancies' 0.5 eV."}}, "run_times": {"this_property": ["Our DFT code, r²SCAN single point (13 atoms, 108 k-points): 6 s on 4 vCPUs (Intel Xeon).", "Our DFT code, HSE06 single point with band energies (13 atoms, 36 k-points, bands at 1 k-point): 14 s on 16 vCPUs (AMD EPYC).", "Our DFT code, r²SCAN single point with band energies (13 atoms, 196 k-points, bands at 4 k-points): 7 s on 4 vCPUs (Intel Xeon).", "Our DFT code, r²SCAN DFPT Γ-point phonons, permittivity and Born charges with their ground state (13 atoms, 108 k-points, further k-points of its own for the field's response): 18 s on 16 vCPUs (AMD EPYC).", "pydefect, finite-size charge corrections, 18 runs: 2 to 3 s each on 4 vCPUs, summing to 41 s.", "Its runs, timed or not, include those on the perfect crystal, and the semilocal search for the defect's structures."]}}